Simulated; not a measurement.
{"formula": "In2WO6", "space_group": "P4_2/mnm", "property": "large polarons", "method": {"name": "r²SCAN, by Fröhlich's model and Feynman's solution of it, from the band masses, the Born charges and the vibrations at Γ", "program": "dft", "known_error": "In our tests on six simple semiconductors and halides, the electrons' coupling lay within 20% of the value that follows from measurements in five (listed by Devreese, arXiv:cond-mat/0004497) and was half of it in CuCl (whose measured phonon we took from memory), and holes, edges of d or f bands and compounds of Pb, Bi or Po weren't tested."}, "notes": ["Spin–orbit coupling is left out. Where an edge is made of the levels of In or W, other than s levels, it can change that carrier's mass severalfold, and the other values change with the mass.", "Masses are in electron masses, at the polar phonons' energy from each band edge, and α is the Fröhlich coupling. The model leaves out short-range forces, which can trap a carrier whatever its α.", "The remaining notes are on the crystal's structure and ground state.", "The gap in r²SCAN is typically 20 to 30% too narrow, by our tests."], "caution": "Some of these results are doubtful; see the notes after them.", "structure": {"cell": {"a": 4.817, "c": 9.561}, "sites": [["In", "4e", 0, 0, 0.3355], ["W", "2a", 0, 0, 0], ["O", "4f", 0.2829, 0.2829, 0], ["O", "8j", 0.3117, 0.3117, 0.3504]], "relaxed_in": "r²SCAN", "starting_structure": "a calculated one from the Alexandria database"}, "values": {"electron_frohlich_coupling": 1.82, "electron_polaron_binding_meV": 141, "electron_polaron_mass_m_e": 0.91, "hole_frohlich_coupling": 3.17, "hole_polaron_binding_meV": 253, "hole_polaron_mass_m_e": 4.1, "mean_longitudinal_polar_phonon_meV": 76}, "ground_state": {"method": "r²SCAN", "program": "dft", "energy_above_hull_meV_per_atom": 23, "magnetic_order": "none"}, "notes_on_the_results": {"notes": ["ε∞ is 5.02 and ε₀ is 27.2, and 1/ε∞ − 1/ε₀, as a mean over directions, is 0.162. The longitudinal polar modes that screen most lie between 45 and 94 meV.", "Electrons, at Γ: the conductivity mass is 0.63, and α uses ⟨√m⟩² = 0.67. Summed over the polar modes, α is 1.82, and with a mean phonon of 76 meV the length √(ħ/2mω) is 8.7 Å. The polaron is bound by 141 meV, and its mass is 0.91.", "Holes, at Γ: the conductivity mass is 2.1, and α uses ⟨√m⟩² = 2.1. Summed over the polar modes, α is 3.17, and with a mean phonon of 76 meV the length √(ħ/2mω) is 4.9 Å. The polaron is bound by 253 meV, and its mass is 4.1. So heavy a carrier, with so short a length, may really be a small polaron, which this model doesn't describe.", "The remaining notes are on the crystal's structure and ground state.", "The crystal lies 23 meV per atom above another structure of this formula, one built by analogy with a form of Fe₂WO₆, in space group Pbcn."]}, "run_times": {"this_property": ["r²SCAN DFPT Γ-point phonons, permittivity and Born charges with their ground state (18 atoms, 64 k-points, further k-points of its own for the field's response): 72 s on 16 vCPUs (AMD EPYC).", "r²SCAN single point with band energies (18 atoms, 75 k-points, bands at 49 k-points): 9 s on 16 vCPUs (AMD EPYC).", "Together these used 22 vCPU-minutes."]}}